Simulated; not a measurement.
{"formula": "BaNi2As2", "space_group": "I4/mmm", "property": "relaxed structure and formation energy", "method": {"name": "r²SCAN", "program": "dft", "known_error": "On compounds other than oxides and halides in our tests, it missed measured formation enthalpies by 0.06 eV per atom and volumes by 1.6% on average. Its competing phases and elements may have used one too. Put on one zero, their energies agreed within 0.13 meV per atom in nine of ten, but about one magnetic run in fifty ended in another state."}, "notes": ["A learned potential took the relaxation's first steps, and DFT finished it. No distortion of lower symmetry was looked for, except any that an order of spins or orbitals brings, so the crystal may be unstable against one.", "The hull is built from a list of measured and predicted phases of these elements, in the same method. Most of those were relaxed by a learned potential and then loosely by DFT, which in a few left the potential's cell as it was.", "In our tests the cohesive energies of 22 transition metals missed by 0.4 eV per atom on average, and a compound carries its elements' errors in proportion.", "The states at the Fermi level are averaged over about 0.1 eV.", "The formation energy is relative to bcc Ba, ferromagnetic fcc Ni and black As (not its usual form).", "The relaxed crystal is itself among the listed phases, one from the Materials Project."], "values": {"formation_energy_eV_per_atom": -0.748, "energy_above_hull_meV_per_atom": 0, "cohesive_energy_eV_per_atom": 4.16, "band_gap_eV": 0.0, "states_at_fermi_level_per_eV_per_atom": 0.7, "unenhanced_sommerfeld_coefficient_mJ_per_K2_per_mol_of_atoms": 1.65, "density_g_per_cm3": 6.7, "volume_Å3_per_atom": 20.07, "magnetic_order": "none", "dimensions_of_bonding": 3, "is_polar": false, "nearest_neighbours_Å": {"Ni–As": 2.34, "Ba–As": 3.44}, "neighbours": {"Ba": "8 As at 3.44 Å [BaAs₈ cube; 2 more As at 4.13 Å]", "Ni": "4 As at 2.34 Å and 4 Ni at 2.89 Å [NiAs₄ tetrahedron, angles 104 to 122°]", "As": "4 Ni at 2.34 Å and 4 Ba at 3.44 Å"}, "shortest_distances_of_other_pairs_Å": {"Ba–Ni": 3.63}, "lowest_mixture_of_other_formulas": [{"formula": "BaNi9As5", "space_group": "P6_3/mmc", "share_of_atoms": 0.667, "formation_energy_eV_per_atom": -0.484, "structure_is_from": "the Materials Project"}, {"formula": "BaAs", "space_group": "P-62m", "share_of_atoms": 0.178, "formation_energy_eV_per_atom": -1.3, "structure_is_by_analogy": true}, {"formula": "Ba3As4", "space_group": "Fdd2", "share_of_atoms": 0.156, "formation_energy_eV_per_atom": -1.203, "structure_is_by_analogy": true}], "energy_above_that_mixture_meV_per_atom": -7}, "measured": ["The measured resistivity is about 70 μΩ cm, in the basal plane, at room temperature, by electrical transport, on a single crystal (Sefat et al., arXiv:0903.0629, 2009).", "The measured plasma energy is about 4.33 eV, in the basal plane, from the sum rule up to 7,500 cm⁻¹, at 300 K, by optical reflectance, on a single crystal (Chen et al., arXiv:0905.0841, 2009).", "Measured: band gap 0 eV (metallic, no gap)."], "structure": {"cell": {"a": 4.089, "c": 12}, "sites": [["Ba", "2a", 0, 0, 0], ["Ni", "4d", 0, 0.5, 0.25], ["As", "4e", 0, 0, 0.3444]], "relaxed_in": "r²SCAN", "before_relaxation": {"source": "a calculated one from the Materials Project", "space_group": "C2/m", "cell": {"a": 12.444, "b": 4.133, "c": 4.151, "beta": 108.87}, "sites": [["Ba", "2a", 0, 0, 0], ["Ni", "4i", 0.2493, 0, 0.7787], ["As", "4i", 0.3422, 0, 0.3621]]}}, "notes_on_the_results": {"notes": ["The crystal's relaxation began in space group C2/m with 5 atoms in the primitive cell, and ended within 0.03 Å of the higher symmetry of space group I4/mmm.", "Through its 8 As, Ba shares faces with 4 Ba, edges with 4 Ba and 8 Ni, and corners with 16 Ni. Through its 4 As, Ni shares edges with 4 Ba and 4 Ni, and corners with 8 Ba and 4 Ni (Ni–As–Ni 122°).", "Another structure of this formula, one from the Materials Project in space group C2/m, lies 1 meV per atom above the crystal, which counts as a tie, and has nearly the same volume.", "No lower state came from starting with parallel or opposed spins."]}, "run_times": {"relaxation_and_ground_state": ["The learned potential PET-OMat, first guess at the structure, which DFT may not use (5 atoms): 11 s on 4 vCPUs (Intel Xeon).", "r²SCAN single point, 6 runs (5 atoms): from 9 s (288 k-points, light settings) to 25 s (288 k-points, spin-polarised, light settings) on 4 vCPUs (AMD EPYC), summing to 89 s.", "r²SCAN single point, 4 runs (10 atoms, 144 k-points, spin-polarised, light settings): 10 to 15 s each on 16 vCPUs (AMD EPYC), summing to 46 s.", "r²SCAN relaxation, 3 runs (5 atoms): from 9 s (405 k-points, 4 steps) to 21 s (864 k-points, 6 steps) on 16 vCPUs (AMD EPYC), summing to 43 s.", "r²SCAN single point with band energies (5 atoms, 450 k-points, bands at 554 k-points): 9 s on 16 vCPUs (AMD EPYC).", "Together these used 33 vCPU-minutes."]}}